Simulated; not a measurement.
{"step": "SiI2CH2CHCH2* → SiICH2CHCH2* + I*", "face": "NiSi₂(111)", "about": "Part of a network of reactions for the thermal atomic layer deposition of NiSi2 on itself. The slab was cut from the crystal at rev-vdW-DF2's lattice (a = 5.437 Å), and is 10.9 Å thick, with its lowest 50% of atoms held and Si outermost. In rev-vdW-DF2 it had the lowest surface energy of 18 endings of 9 low-index faces that aren't polar, each in its smallest cell, at chemical potentials midway between those of the film's equilibria with its two neighbouring solids. In rev-vdW-DF2's tests of this slab with Cl, CO and an adatom, a finer k-mesh than the energies' moved an energy of adsorption by up to 0.02 eV (2.5%), a wider cell (where the site was the same) by 0.009 eV (1.1%), and more held layers by 0.01 eV (1.2%), where the percentages are of those energies' mean size.", "method": "Plane-wave PAW DFT in our DFT code. rev-vdW-DF2 made the structures and vibrations, from starts that learned potentials proposed, and r²SCAN+rVV10, optB88-vdW and RPBE are single points on those structures. optB88-vdW is close kin to rev-vdW-DF2, so their agreement shows little, and RPBE has no dispersion, so it binds large fragments too weakly. A star marks what is adsorbed. Each fragment is alone in its cell on a clean face, where a film that grows is crowded and rough. Energies are electronic, with no zero-point energy unless they say so. The slab is Ni36Si72, with its lowest 54 atoms held, in a cell of 1.15 nm² by 27.5 Å, with a dipole correction. Its k-mesh is 2×2 shifted for structures and 3×3 shifted for energies, which are extrapolated from a Gaussian smearing of 0.2 eV. Each energy had a search for lower electronic states. rev-vdW-DF2's also tested for a magnet, and the other methods have spin only where it found one. Wavenumbers are with the slab held still, so by the reduced mass the stretch of a bond to one of its atoms is too low, by up to about half where that atom is much the lighter. Reactants and products are each at their lowest found, and apart, from runs that aren't among those timed here. Atoms count as bonded within 1.22 times the sum of their covalent radii plus 0.1 Å, and hollows of different stacking aren't told apart.", "search": "The learned potential PET-MAD began 18 scans and 40 guesses with the bonds half made, and refined the lowest, which it also tried at 24 other places. Another learned potential climbed from 32 copies of the lowest tops. DFT tried 3 of the lowest paths, and a lower one may exist. Moves between sites and conformers are taken to be faster than the step. One calculator jumped between all these structures, which is the likely cause of any warning on its trajectory's energy.", "known_errors": ["Against 15 barriers of small molecules on Ru, Rh, Ir and NiAl, derived from measurements (three are those of functionals that match molecular beams, one of them RPBE), the mean absolute error was 0.41 eV (46% of the mean size) in rev-vdW-DF2, 0.50 (55%) in r²SCAN+rVV10, 0.35 (39%) in optB88-vdW and 0.16 (18%) in RPBE. On average rev-vdW-DF2 put the 7 from the gas 0.56 eV (77%) too low, the 5 splittings on the surface 0.29 eV (31%) too low and the 3 recombinations 0.28 eV (22%) too high. In rev-vdW-DF2, 29 differences between them of over 0.2 eV (0.87 on average) were 58% off, and 86% had the right sign. So rev-vdW-DF2 missed our pass mark (0.2 eV and 25%, with differences under 50% off and 85% right in sign). RPBE met it. Trends between faces are barely tested. No measured case had a halogen, a precursor or a large ligand, or was on Mo or a silicide.", "A random 162 steps were searched again on PET-MAD alone, about three times as hard and from another seed. In rev-vdW-DF2 its top was over 0.1 eV lower (about 14% of a typical barrier) in 24, and that much higher in 11. Only 10 of the lower ones were converged saddles that lead to the products, and those were at most 0.5 eV lower.", "As a test of the program alone, VASP made r²SCAN+rVV10 single points on the same structures for 1099 steps of smaller fragments without spin. Its barriers differed from our DFT code's by a mean 0.004 eV (0.6% of their mean size), and by at most 0.03."], "outcome": "The top is a saddle that was converged on DFT's forces, with a negative curvature along its mode. DFT relaxations from its two sides gave the structures before and after it. Those could stop at 0.05 eV/Å, so either may be a shelf and no true minimum.", "top_above_the_reactants_eV": {"rev-vdW-DF2": 0.44, "r²SCAN+rVV10": 0.56, "optB88-vdW": 0.52, "RPBE": 0.6, "range": "0.16 eV, 30% of their mean size (0.12 eV without RPBE)"}, "reaction_energy_eV": {"rev-vdW-DF2": -0.34, "r²SCAN+rVV10": -0.38, "optB88-vdW": -0.27, "RPBE": -0.37, "range": "0.11 eV, 32% of their mean size (0.11 eV without RPBE)", "signs": "agree"}, "rates": {"about": "By transition-state theory, at kT/h over the highest in free energy of the top and the two sides, with no tunnelling, diffusion or count of equivalent paths. Where two fragments meet, a constant is per site, and is to be multiplied by both coverages. The adsorbate's atoms vibrate harmonically on a rigid slab, with imaginary modes and those under 50 cm⁻¹ raised to that, which understates the entropy of what is loosely bound.", "°C": [200, 300, 400], "forward": {"rev-vdW-DF2_zero_point_change_to_the_top_eV": -0.02, "rev-vdW-DF2_prefactor_over_the_top_at_300_°C_per_s": "4.3e+12", "log10_rate_constant_per_s": {"rev-vdW-DF2": [8.1, 8.9, 9.5], "r²SCAN+rVV10": [6.9, 7.9, 8.6], "optB88-vdW": [7.3, 8.2, 8.9], "RPBE": [6.5, 7.6, 8.4], "range": [1.6, 1.3, 1.1], "range_without_RPBE": [1.2, 1.0, 0.9]}}, "backward": {"rev-vdW-DF2_zero_point_change_to_the_top_eV": -0.01, "rev-vdW-DF2_prefactor_over_the_top_at_300_°C_per_s": "2.9e+12", "log10_rate_constant_per_s": {"rev-vdW-DF2": [4.2, 5.6, 6.7], "r²SCAN+rVV10": [2.5, 4.2, 5.5], "optB88-vdW": [4.1, 5.6, 6.6], "RPBE": [2.3, 4.1, 5.3], "range": [1.9, 1.5, 1.4], "range_without_RPBE": [1.7, 1.4, 1.2]}}}, "in_rev-vdW-DF2": {"apart": {"SiI2CH2CHCH2*": "C to 1 Si (×2); Si to 1 Si", "SiICH2CHCH2*": "C to 1 Si (×2); Si to 1 Ni and 2 Si", "I*": "I to 1 Si"}, "along_the_path": {"before": {"eV_against_the_top_on_the_structures_mesh": -0.01, "parting_Si9–I11_Å": 2.61, "bonded": "C to 1 Si (×2); Si to 1 Ni and 1 Si"}, "top": {"eV_against_the_top_on_the_structures_mesh": 0.0, "parting_Si9–I11_Å": 2.79, "bonded": "C to 1 Si (×2); Si to 1 Ni and 1 Si; I to 1 Si"}, "after": {"eV_against_the_top_on_the_structures_mesh": -0.78, "parting_Si9–I11_Å": 4.97, "bonded": "C to 1 Si (×2); Si to 1 Ni and 2 Si; I to 1 Si"}}, "at_the_top": {"bonds_to_the_slab_Å": {"C1–Si(s)": [1.96], "C4–Si(s)": [2.0], "Si9–Si(s)": [2.42], "Si9–Ni(s)": [2.45], "I11–Si(s)": [2.97]}, "own_bonds_Å": {"C1–C4": 1.57, "C4–C6": 1.53, "C6–Si9": 1.93, "Si9–I10": 2.55, "Si9–I11": 2.79}, "bader_charge_e": -1.24, "bader_charges_e": {"C1": -0.6, "C4": -0.52, "C6": -0.61, "Si9": 1.19, "I10": -0.44, "I11": -0.36}, "work_function_eV": {"clean": 4.74, "with_it": 4.75}, "d_band_centre_of_the_bonded_atoms_when_clean_eV": -2.67, "largest_move_of_a_slab_atom_Å": 0.29, "wavenumbers_cm-1": "35i 25 37 46 64 75 135 173 198 230 292 349 399 427 549 643 685 716 845 979 1022 1078 1105 1148 1169 1239 1363 1375 2914 2925 2934 2962 2986", "structure_Å": "C1 0.00 0.00 1.82; H2 -0.21 1.05 2.09; H3 -0.49 -0.63 2.58; C4 1.55 -0.26 1.87; H5 2.01 0.57 2.43; C6 1.88 -1.58 2.58; H7 1.00 -2.25 2.57; H8 2.18 -1.43 3.63; Si9 3.22 -2.67 1.73; I10 2.93 -4.80 3.10; I11 5.27 -1.04 2.70; Si(s) -0.95 -0.20 0.12; Si(s) 2.48 -0.15 0.10; Ni(s) 2.68 -2.41 -0.65; Si(s) 4.67 -3.58 0.02; Si(s) 6.50 -0.28 0.10"}}, "run_times": ["a search for a fragment's poses with the learned potential PET-MAD (119 atoms): 994 s on 16 vCPUs (Intel Xeon).", "a search for a step's saddles with the learned potential PET-MAD (119 atoms): 1,364 s on 16 vCPUs (AMD EPYC).", "rev-vdW-DF2 search for a saddle and its ends in our DFT code, with the learned potential PET-MAD choosing the steps, 2 runs (119 atoms): 577 to 580 s each on 16 vCPUs (AMD EPYC, Intel Xeon).", "rev-vdW-DF2 relaxation of a slab in our DFT code (108 atoms): 33 s on 16 vCPUs (AMD EPYC).", "rev-vdW-DF2 single point on a slab in our DFT code, with a search for lower electronic states, 3 runs (108 to 119 atoms): 26 to 1,360 s each on 16 vCPUs (AMD EPYC, Intel Xeon).", "r²SCAN+rVV10 single point on a slab in our DFT code, with a search for lower electronic states, 2 runs (108 to 119 atoms): 128 to 297 s each on 16 vCPUs (AMD EPYC, Intel Xeon).", "optB88-vdW single point on a slab in our DFT code, with a search for lower electronic states, 2 runs (108 to 119 atoms): 47 to 60 s each on 16 vCPUs (AMD EPYC).", "RPBE single point on a slab in our DFT code, with a search for lower electronic states, 2 runs (108 to 119 atoms): 45 to 66 s each on 16 vCPUs (AMD EPYC, Intel Xeon).", "searches for saddles and their ends with a learned potential, and not DFT (119 atoms): 7 s on one shared H100.", "rev-vdW-DF2 force constants of an adsorbate by finite differences in our DFT code, 2 runs (119 atoms): 758 to 2,966 s each on 16 vCPUs (Intel Xeon)."]}